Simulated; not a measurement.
{"formula": "SrPb2NpO8", "space_group": "Cmmm", "property": "refractive index and optical absorption", "method": {"name": "r²SCAN by independent particles, moved to HSE06's gap, without excitons, local fields, phonons or spin–orbit coupling", "program": "dft", "known_error": "We have no test on magnets, and in our tests on 54 other crystals with direct gaps over 1.2 eV, it missed the refractive index measured below the gap by 3% on average."}, "notes": ["Spin–orbit coupling, which is left out, splits a partly filled f shell, and may change the gap and this spectrum markedly.", "The onsets share the error of HSE06's gap. We have no test on such magnets, and in our tests on four magnetic dioxides of actinides HSE06 missed the measured gap by 0.3 eV on average.", "The remaining notes are on the crystal's structure and ground state.", "A partly filled 5f shell has several states in r²SCAN, and a calculation can end in one that is up to 0.1 eV per atom above the lowest, with another gap and another ranking of the magnetic orders.", "The ground state's moments on neptunium are the spins alone, without the orbital moments that spin–orbit coupling brings. The real moments on neptunium, and their order, may be quite different, or they may vanish.", "r²SCAN puts the filled 5f levels of neptunium too high and the empty ones too low, so the real gap may be much wider than r²SCAN's, as it was by 1.5 to 2 eV in our tests of three dioxides.", "r²SCAN can choose the wrong magnetic order, or give one to a crystal that really has none."], "caution": "Some of these results are doubtful; see the notes after them.", "values": {"refractive_index_at_long_wavelengths": 2.18, "electronic_permittivity": 4.77, "refractive_index_at_589_nm": 2.3, "refractive_index_at_589_nm_by_polarisation": {"along a": 2.2, "along b": 2.3, "along c": 2.4}, "birefringence_at_long_wavelengths": 0.177, "birefringence_at_589_nm": 0.196, "abbe_number": null, "onset_of_direct_absorption_at_1_per_μm_eV": 2.57, "onset_above_band_gap_eV": 0.43, "onset_of_direct_absorption_at_10_per_μm_eV": 3.66, "direct_absorption_at_589_nm_per_μm": 0, "efficiency_of_an_ideal_solar_cell_0.5_μm_thick_by_direct_absorption_percent": 9.2}, "structure": {"cell": {"a": 7.233, "b": 7.429, "c": 6.831}, "sites": [["Sr", "2a", 0, 0, 0], ["Pb", "4l", 0, 0.5, 0.2517], ["Np", "2d", 0, 0, 0.5], ["O", "4i", 0, 0.3222, 0], ["O", "4j", 0, 0.3081, 0.5], ["O", "8o", 0.1911, 0, 0.2926]], "relaxed_in": "r²SCAN", "starting_structure": "a calculated one from the Alexandria database"}, "ground_state": {"method": "r²SCAN", "program": "dft", "energy_above_hull_meV_per_atom": 110, "magnetic_order": "antiferromagnetic", "kind_of_order_is_decided_in_this_method": false}, "notes_on_the_results": {"notes": ["Every transition is moved up by 1.24 eV, which makes the least direct gap 2.15 eV, as in HSE06. That is also its band gap, to within 0.02 eV.", "The transition across r²SCAN's least direct gap is forbidden or nearly so: its Kane energy 2|p|²/m is under 0.01 eV. The first transition at that point whose mean Kane energy is 1 eV or more lies 2.86 eV higher.", "Direct absorption that is under 1 per μm, but can still matter in a thick piece, begins at the least direct gap of 2.15 eV.", "Some polarisation reaches 1 per μm at 2.52 eV, and at 3.23 eV all of them do, a spread of 0.71 eV. By axis, it is first reached at 3.23 eV along a, 2.52 eV along b and 3.11 eV along c.", "Up to 9 eV, the mean ε₂, smoothed by 0.1 eV, has peaks of 4.9 at 5.6 eV and 5.5 at 7.0 eV.", "The mean index rises by 0.1369 from 656 to 486 nm, for an Abbe number of 9.5, which doesn't count, since the crystal absorbs at or near those wavelengths.", "Sunlight (AM1.5G) offers 11.6 mA/cm² above the band gap of 2.14 eV, of which a film 500 nm thick on a mirror, with no reflection at its front, absorbs 5.5. With only the radiative loss of a perfect absorber with that gap, a film's efficiency would be 9.2%. That is as uncertain as the absorption near the edge.", "The shift exceeds the gap that it corrects, so the strength of the absorption near the edge is uncertain. Where that absorption is strong, the index is uncertain too, even at long wavelengths. In a magnet one shift for all transitions is crude, and those within an ion's own shell, which colour many such crystals, are missing. With Pb and Np, spin–orbit coupling could lower the edge by anything from almost nothing to about 1.2 eV, and no value from this spectrum is corrected for that. If p, d or f levels of Pb and Np form a band edge, spin–orbit coupling mixes them, which can brighten a weak or forbidden transition, though not one that parity forbids, and can shrink the spread between polarisations. r²SCAN misplaces the f levels of Np, so the transitions from or to them are unreliable.", "The remaining notes are on the crystal's structure and ground state.", "The magnetic order is undecided, since the lowest states are too close to rank with confidence.", "The gap depends on the order: in r²SCAN and on the same k-points, another state, with a net moment of 1.0 μB per formula unit, has a gap that is 0.07 eV narrower."]}, "run_times": {"this_property": ["HSE06 single point with band energies, 2 runs (24 atoms, 24 k-points, bands at 5 k-points, spin-polarised): 7.6 to 19 min each on 16 vCPUs (Intel Xeon).", "PBEsol+U single point, 2 runs (24 atoms, 8 k-points, spin-polarised): 7 s each on 4 vCPUs (AMD EPYC).", "PBEsol+U search for the lowest filling of the orbitals (24 atoms, 8 k-points, spin-polarised, light settings): 6 s on 4 vCPUs (AMD EPYC).", "r²SCAN single point with independent-particle optics, 2 runs (24 atoms, 108 k-points, spin-polarised): 58 s (1 k-point for the optics, 66 empty bands) and 9.9 min (111 empty bands, k·p interpolation between the k-points) on 16 vCPUs.", "Together these used 10 vCPU-hours."]}}